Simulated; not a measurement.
{"formula": "ZnGaAlO4", "space_group": "Imma", "property": "point defect", "of": {"defect": "Ga vacancy"}, "method": {"name": "HSE06 supercell at one k-point, with the atoms held where r²SCAN left them after a search in PBEsol, and corrected for its size", "program": "VASP 6.6.1, with our DFT code for the band gap and the permittivities, and pydefect 0.10.1 for the correction", "known_error": "This sort of defect wasn't checked systematically, but donors' levels deeper than 0.1 eV were 0.3 eV from measured ones on average, and anion vacancies' 0.5 eV; it binds localised holes less deeply than our study in r²SCAN, by up to 2 eV in the widest gaps."}, "notes": ["Charges from +3 to −3 were calculated, in a supercell of 84 atoms whose images lie 10.0 Å apart. There, at one mean-value k-point, away from Γ, VASP relaxed 55 defect structures with PBEsol, and then, with r²SCAN, the best at each charge that the defect held. A relaxation stops, often at its first step in the second functional, once it is predicted to gain under 4 meV more in the first or 8 meV in the second, and that gain is counted. One that runs out of steps may have up to 50 meV left. The size correction (after Kumagai and Oba) uses a static permittivity of 9.4 to 9.7 by axis.", "At a charge of −1 or above, the vacancy's holes can bond the anions around it in many ways. So further starting structures brought those anions together, or moved one towards the empty site. The most promising new structures, if any, were also relaxed in r²SCAN, and count where it finds them clearly lower. A still lower one isn't ruled out.", "Only the nearest neighbours are listed, so longer bonds may be left out.", "The remaining notes are on the crystal's structure and ground state.", "The gap in r²SCAN is typically 20 to 30% too narrow, by our tests."], "caution": "Some of these results are doubtful; see the notes after them.", "structure": {"cell": {"a": 5.76, "b": 5.835, "c": 8.22}, "sites": [["Zn", "4e", 0, 0.25, 0.6266], ["Ga", "4a", 0, 0, 0], ["Al", "4c", 0.25, 0.25, 0.25], ["O", "8h", 0, 0.0309, 0.2414], ["O", "8i", 0.2298, 0.25, 0.0176]], "relaxed_in": "r²SCAN", "starting_structure": "a calculated one from the Alexandria database"}, "values": {"host_band_gap_eV": 5.1, "stable_charges": null, "transition_levels": [{"charges": "+3/-2", "above_valence_band_eV": null, "below_conduction_band_eV": null}, {"charges": "-2/-3", "above_valence_band_eV": 2.32, "below_conduction_band_eV": 2.78}]}, "ground_state": {"method": "r²SCAN", "program": "our DFT code", "energy_above_hull_meV_per_atom": 8, "magnetic_order": "none"}, "notes_on_the_results": {"notes": ["VASP then ran HSE06 on four of the defect's structures and on the perfect cell, with the atoms held. Those are the states that were stable in r²SCAN or might become so, and the hybrid hasn't tested any other charge. The valence-band top is the perfect cell's highest level, moved by r²SCAN's step from its k-point to the true top, and the gap of 5.1 eV is HSE06's by our DFT code.", "As the Fermi level rises through the gap, the defect's charge seems to go from +3 to −2, then −3. (+3/−2) isn't settled: at a charge of +2, no state was found that holds its electron, but with a calculated band mass of 0.32 free-electron masses that would be bound too tightly for a hydrogen-like model. The charge of +3 may not be stable at all, since the state at a charge of −1 may lie lower. The charge of −2 may not be stable at all, since the state at a charge of +1 may lie lower. (−2/−3) lies 2.32 eV above the valence-band top and 2.78 eV below the conduction-band bottom.", "Counting from the valence-band top, the study from r²SCAN's energies, in the same gap, has (+3/−2) unsettled at 0.90 eV; (−2/−3) at 2.98 eV. That study's energy at a charge of −2 isn't plain r²SCAN's, whose self-interaction tends to spread a carrier. The trapped hole's energy is taken from its orbital, as calculated in the same structure without that carrier. Not all of that study's levels are settled.", "At a charge of −3, its 6 nearest O (at first 1.98 Å away) move about 0.2 Å outwards. At a charge of −2, with one unpaired electron and 73% of the atoms' spin on one O, its 6 nearest O (at first 1.98 Å away) move about 0.15 Å outwards. At a charge of +3, one O atom nearby moves 2.4 Å, into the empty site, and then has 1 O at 1.30 Å.", "At a charge of +3, HSE06 leaves a force of 1.2 eV/Å, net of any in the perfect cell, on an atom, so that state might gain up to some tenths of an eV by relaxing. With self-interaction taken out, the study in r²SCAN traps a hole 2.98 eV from the valence-band top, at a charge of −2. Methods can differ by half an eV or more on such a carrier, even on one structure.", "These further numbers aren't settled. By HSE06's own states, at +3, −2 and −3, (+3/−2) lies 0.75 eV above the valence-band top.", "The study in r²SCAN has these doubts, which the hybrid hasn't tested. With the Fermi level at the valence-band top, Al on Ga's site and a distant vacancy of Al together cost 0.7 eV less, so there this vacancy may turn into such a pair.", "HSE06 often makes so wide a gap too narrow, by a few tenths of an eV or, in the widest, by over 2 eV, so levels may lie further from one edge or both than is given, and one just inside the true gap may be missed."]}, "run_times": {"this_property": ["Our DFT code, r²SCAN single point (14 atoms, 4×4×4 k-mesh): 5 s on 4 vCPUs (Intel Xeon 6975P-C).", "Our DFT code, HSE06 single point with band energies (14 atoms, 48 k-points, bands at 2 k-points): 25 s on 16 vCPUs (Intel Xeon).", "Our DFT code, r²SCAN single point with band energies (14 atoms, 5×5×5 k-mesh, bands at 4 k-points): 9 s on 4 vCPUs (Intel Xeon 6975P-C).", "Our DFT code, r²SCAN DFPT Γ-point phonons, permittivity and Born charges with their ground state (14 atoms, 4×4×4 k-mesh, further k-points of its own for the field's response): 63 s on 4 vCPUs (Intel Xeon 6975P-C).", "pydefect, finite-size charge corrections, 75 runs: 1 to 4 s each on 4 vCPUs, summing to 2.9 min.", "Its runs, timed or not, include those on the perfect crystal, and the semilocal search for the defect's structures."]}}